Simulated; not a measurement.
{"formula": "Ti2WRu", "space_group": "P4/mmm", "property": "electric field gradients and quadrupole couplings", "method": {"name": "r²SCAN", "program": "dft", "known_error": "In our tests on 74 crystals, 83 quadrupole couplings of various elements lay typically 10% from the measured ones, and within 25% four times in five, though small ones can be far off."}, "notes": ["The gradients are for atoms at rest. Vzz is the tensor's principal value of largest size. A coupling is the size of eQVzz/h, for the isotope's tabulated quadrupole moment Q (Stone, IAEA, INDC(NDS)-0833, 2021).", "Spin–orbit coupling is left out, which can move the gradients at and beside W. In our tests it moved some heavy elements' by next to nothing, and Bi's in Bi₂Se₃ by over half.", "We haven't compared a gradient at W with measurement, so the known error doesn't cover it."], "caution": "Some of these results are doubtful; see the notes after them.", "values": {"sites": {"Ti": {"Vzz_1e21_V_per_m2": 0.07, "asymmetry": 0.0, "Vzz_axis": "along c", "isotope": "49Ti", "quadrupole_coupling_size_MHz": 0.424, "highest_NQR_line_MHz": 0.091}, "W": {"Vzz_1e21_V_per_m2": 12.7, "asymmetry": 0.0}, "Ru": {"Vzz_1e21_V_per_m2": -2.87, "asymmetry": 0.0, "isotope": "101Ru", "quadrupole_coupling_size_MHz": 32.0, "highest_NQR_line_MHz": 9.59}}}, "structure": {"cell": {"a": 3.088, "c": 6.343}, "sites": [["Ti", "2g", 0, 0, 0.2589], ["W", "1c", 0.5, 0.5, 0], ["Ru", "1d", 0.5, 0.5, 0.5]], "relaxed_in": "r²SCAN", "starting_structure": "a calculated one from the Alexandria database"}, "ground_state": {"method": "r²SCAN", "program": "dft", "energy_above_hull_meV_per_atom": 81, "magnetic_order": "none"}, "notes_on_the_results": {"notes": ["At Ti, a coarser mesh of k-points changes the gradient by 11%.", "At W and Ru, a coarser mesh of k-points may change the gradient by up to a quarter, or by 0.04 × 10²¹ V/m² where it is small."]}, "run_times": {"this_property": ["r²SCAN single point with electric field gradients (4 atoms, 16,224 k-points): 15 s on 16 vCPUs (AMD EPYC).", "r²SCAN single point with electric field gradients (4 atoms, 6,084 k-points): 20 s on 4 vCPUs (AMD EPYC).", "Together these used 5.3 vCPU-minutes."]}}